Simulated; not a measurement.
{"formula": "Y3IrZn3", "space_group": "C2/m", "property": "orbital make-up of the electronic states", "method": {"name": "r²SCAN, with Löwdin's projections of the states", "program": "our DFT code", "known_error": "In our tests on 61 crystals, our DFT code and VASP agreed within 0.05 eV on a centre and 1 point on a share nine times in ten, but another choice of orbitals often changes a share by 10 to 60% of itself, and typically moves a centre by 0.1 eV, or by 0.3 for an early metal's d and 0.7 for a metal's p."}, "notes": ["Our DFT code projects the states on free atoms' orbitals, made orthogonal by Löwdin's method, and our own script averages over energy, so counts and shares are approximate.", "A shell's centre is the mean energy of the middle 80% of its filled states, over all its element's atoms, and its marks are the means around their 10% and 90% points. Its count includes its share of the bonds, so a formally empty shell has one too.", "In our tests against measurement (in arXiv:1505.05245 and arXiv:2007.11150), r²SCAN put the d states of Zn and Cd 1.6 to 3.2 eV too high.", "Energies are from the Fermi level, and states are counted down to −12 eV, or −17 for Y 4d and Zn 3d. A shell may have gaps between its marks, so its centre is a mean and needn't be a level. Weight in a distant band can pull a mark far out, and the centre too.", "Densities of states are of both spins, and are converged to about 5%, except beside narrow peaks and in dips. Those at the Fermi level are averaged over about 0.1 eV, so beside a steep edge they take in its tail.", "The rest of the states lies in shells that aren't named, such as most elements' outer s, or in no orbital, as between the atoms. Most metals' empty p shells aren't projected on, so their neighbours' counts and shares take in part of that weight.", "The d shell of Y is wide enough to take in part of the neighbours' states, so its weight in the filled states and at the Fermi level can be too high.", "These states are calculated without spin–orbit coupling, which would split Ir 5d."], "values": {"filled_shells": {"Y 4d": {"electrons_per_atom": 2.3, "centre_eV": -1.9, "lower_mark_eV": -5.0, "upper_mark_eV": -0.2}, "Ir 5d": {"electrons_per_atom": 8.3, "centre_eV": -2.58, "lower_mark_eV": -4.1, "upper_mark_eV": -1.5}, "Zn 3d": {"electrons_per_atom": 9.9, "centre_eV": -7.27, "lower_mark_eV": -7.5, "upper_mark_eV": -7.0}}, "states_at_the_fermi_level_per_eV_per_atom": 0.77, "mean_states_per_eV_per_atom_in_ranges_from_the_fermi_level": {"−1.5 to 0 eV": 0.58, "−0.3 to 0 eV": 0.74, "0 to 0.3 eV": 0.77, "0 to 1.5 eV": 0.74}, "shares_at_the_fermi_level_percent": {"Y 4d": 64, "Ir 5d": 5, "Zn 3d": 1, "the rest": 31}, "states_at_the_fermi_level_per_eV_per_atom_of_its_element": {"Y 4d": 1.14, "Ir 5d": 0.27, "Zn 3d": 0.013}}, "structure": {"cell": {"a": 10.677, "b": 3.944, "c": 15.058, "beta": 105.86}, "sites": [["Y", "4i", 0.0246, 0, 0.3845], ["Y", "4i", 0.1175, 0, 0.9218], ["Y", "4i", 0.2393, 0, 0.2406], ["Ir", "4i", 0.2754, 0, 0.6261], ["Zn", "4i", 0.343, 0, 0.4657], ["Zn", "4i", 0.3999, 0, 0.9246], ["Zn", "4i", 0.4779, 0, 0.773]], "relaxed_in": "r²SCAN", "starting_structure": "a calculated one from the Alexandria database"}, "ground_state": {"method": "r²SCAN", "program": "our DFT code", "energy_above_hull_meV_per_atom": 76, "magnetic_order": "none"}, "notes_on_the_results": {"notes": ["Within 1.5 eV of the Fermi level the density of states, per eV and atom and averaged over about 0.1 eV, is highest (0.81) at +0.70 eV. Within 1.5 eV of the Fermi level it is lowest (0.40) at −1.45 eV."]}, "run_times": {"this_property": ["Our DFT code, r²SCAN single point with density of states (14 atoms, 10×10×10 k-mesh, 18×18×18 k-mesh for the density of states): 9.6 min on 16 vCPUs (Intel Xeon)."]}}